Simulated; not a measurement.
{"formula": "MgNb2Ru5B2", "space_group": "P4/mbm", "property": "plasma frequency and Fermi velocity", "method": {"name": "r²SCAN", "program": "The DFT code and BoltzTraP2 26.3.1", "known_error": "In our tests on 28 metals, its plasma frequencies missed the measured ones by 13% in the median and were mostly too high, most of all in the magnets Fe and FeSn, at 1.7 and 2.6 times the measured."}, "notes": ["BoltzTraP2 interpolated the bands from 560 irreducible k-points. The sums over the Fermi surface are at 300 K, without spin–orbit coupling. The plasma frequency is Drude's, unscreened. All electrons are taken to have one mean free path λ, which isn't calculated. Correlations that make electrons heavier are left out."], "values": {"plasma_frequency_eV": 3.71, "rms_fermi_velocity_1e5_m_per_s": 3.56, "resistivity_times_mean_free_path_1e-16_ohm_m2": 14.1, "lowest_plasma_frequency_eV": 2.64, "highest_plasma_frequency_eV": 5.24, "resistivity_times_mean_free_path_along_best_axis_1e-16_ohm_m2": 7.63, "resistivity_times_mean_free_path_along_worst_axis_1e-16_ohm_m2": 24.4}, "structure": {"cell": {"a": 9.265, "c": 3.026}, "sites": [["Mg", "2a", 0, 0, 0], ["Nb", "4g", 0.1765, 0.6765, 0], ["Ru", "2c", 0, 0.5, 0.5], ["Ru", "8j", 0.0716, 0.2181, 0.5], ["B", "4g", 0.3745, 0.8745, 0]], "relaxed_in": "r²SCAN", "starting_structure": "a calculated one from the Alexandria database"}, "ground_state": {"method": "r²SCAN", "program": "dft", "energy_above_hull_meV_per_atom": 20, "magnetic_order": "none"}, "notes_on_the_results": {"notes": ["The plasma frequency is 2.64 eV in the ab plane and 5.24 along c, with a root mean square of 3.71. On their own k-mesh, these sums have 0.54 states per eV and atom at the Fermi level.", "The resistivity times λ is 24.4 × 10⁻¹⁶ Ω m² in the ab plane and 7.63 along c, with a harmonic mean of 14.1."]}, "run_times": {"this_property": ["r²SCAN single point with band energies, 7 runs (20 atoms, 162 k-points): from 14 s (bands at 96 k-points) to 1.7 min (bands at 560 k-points) on 16 vCPUs, summing to 5.2 min.", "BoltzTraP2, band interpolation and Boltzmann transport, 4 runs (20 atoms, 14 bands): from 4 s (45 irreducible k-points) to 7 s (560 irreducible k-points) on 4 vCPUs (AMD EPYC), summing to 20 s.", "Together these used 84 vCPU-minutes."]}}